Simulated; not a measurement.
{"formula": "GaSe", "space_group": "P6_3mc", "property": "dielectric response", "method": {"name": "r²SCAN perturbation theory for the field, and r²SCAN+rVV10 finite displacements for the vibrations, at 0 K", "program": "dft", "known_error": "In our tests against measurements, in r²SCAN, electronic permittivities of main-group and closed-shell compounds were typically 4% too high (65 crystals), and static ones under 20 were 4% off (85, mostly measured at room temperature)."}, "notes": ["In our tests on crystals that have gaps under 1.5 eV and no Pb or Bi, the electronic permittivity was up to 40% off.", "The indices and the reflectance, at normal incidence, hold well below the gap and above the vibrations, and the polarisability is by Clausius and Mossotti's relation. A single permittivity is a mean over directions, and the single index and the reflectance follow from the mean electronic permittivity. The principal indices are listed lowest first, and the birefringence is their spread.", "Tensors have x along a and y in the plane of a and b, and a Born tensor is that of the atom at its site's listed position, with a row for each direction of the field. An element's sites are numbered in the structure's order.", "The listed frequencies are harmonic, at Γ and transverse, with each degenerate set given once. Stability away from Γ wasn't calculated.", "The static permittivity is for a cell that keeps its shape, so it leaves out any part from a piezoelectric strain.", "The remaining notes are on the crystal's structure and ground state.", "The gap in r²SCAN+rVV10 is typically 20 to 30% too narrow, by our tests."], "caution": "Some of these results are doubtful; see the notes after them.", "structure": {"cell": {"a": 3.755, "c": 32.187}, "sites": [["Ga", "2a", 0, 0, 0], ["Ga", "2a", 0, 0, 0.0755], ["Ga", "2b", "1/3", "2/3", 0.2496], ["Ga", "2b", "1/3", "2/3", 0.3252], ["Se", "2a", 0, 0, 0.2137], ["Se", "2a", 0, 0, 0.3611], ["Se", "2b", "1/3", "2/3", 0.464], ["Se", "2b", "1/3", "2/3", 0.6115]], "relaxed_in": "r²SCAN+rVV10", "starting_structure": "a measured one from the Crystallography Open Database"}, "values": {"static_permittivity": 8.91, "electronic_permittivity": 6.82, "ionic_permittivity": 2.09, "refractive_index": 2.61, "principal_refractive_indices": [2.38, 2.72, 2.72], "birefringence": 0.339, "reflectance_below_the_gap": 0.199, "electronic_polarisability_Å3_per_formula_unit": 7.74, "static_permittivity_tensor": [[10.3, 0, 0], [0, 10.3, 0], [0, 0, 6.03]], "electronic_permittivity_tensor": [[7.4, 0, 0], [0, 7.4, 0], [0, 0, 5.67]], "born_charges_e": [{"site": "Ga1", "mean": 1.77, "tensor": [[2.22, 0, 0], [0, 2.22, 0], [0, 0, 0.89]]}, {"site": "Ga2", "mean": 1.77, "tensor": [[2.22, 0, 0], [0, 2.22, 0], [0, 0, 0.87]]}, {"site": "Ga3", "mean": 1.78, "tensor": [[2.24, 0, 0], [0, 2.24, 0], [0, 0, 0.88]]}, {"site": "Ga4", "mean": 1.77, "tensor": [[2.22, 0, 0], [0, 2.22, 0], [0, 0, 0.88]]}, {"site": "Se1", "mean": -1.77, "tensor": [[-2.22, 0, 0], [0, -2.22, 0], [0, 0, -0.87]]}, {"site": "Se2", "mean": -1.77, "tensor": [[-2.22, 0, 0], [0, -2.22, 0], [0, 0, -0.88]]}, {"site": "Se3", "mean": -1.77, "tensor": [[-2.22, 0, 0], [0, -2.22, 0], [0, 0, -0.88]]}, {"site": "Se4", "mean": -1.79, "tensor": [[-2.23, 0, 0], [0, -2.23, 0], [0, 0, -0.9]]}], "infrared_active_frequencies_cm-1": [18, 35, 57, 59, 129, 135, 208, 208, 213, 214, 239, 247, 309, 310], "permittivity_that_each_adds": [0.0, 0.0, 0.0, 0.0, 0.0, 0.0, 0.0, 0.0, 1.71, 0.24, 0.12, 0.0, 0.0, 0.0], "other_optical_frequencies_cm-1": [13, 13, 24, 25, 58, 58, 132, 132, 208, 208, 213, 214, 247, 247, 310, 310], "highest_polar_longitudinal_frequency_cm-1": 310}, "measured": ["Measured on GaSe (phase not stated): electronic permittivity 7 (single crystal, optical dielectric constant).", "Measured on GaSe (phase not stated): electronic permittivity 6.55.", "Measured on GaSe (ε, P-6m2): highest zone-centre phonon 308 cm⁻¹ (298 K, A1' mode, Raman).", "Measured on GaSe (ε, P-6m2): highest zone-centre phonon 307.8 cm⁻¹ (single crystal, 298 K, A1', highest Raman-active mode, Raman scattering).", "Measured on GaSe (epsilon (2H) layered polytype, P-6m2): highest zone-centre phonon 307.1 cm⁻¹ (294 K, Raman scattering).", "Measured on GaSe (phase not stated): refractive index 3 (at 514 nm, coarsely rounded value).", "Measured on GaSe (phase not stated): refractive index 2.6 (mid-infrared).", "Measured on GaSe (phase not stated): size of the birefringence 0.35 (at 1000 nm, approximate value).", "Measured on GaSe (phase not stated): size of the birefringence 0.35 (single crystal, approximate).", "Measured on GaSe (P-6m2): size of the birefringence 0.34.", "Measured on GaSe (phase not stated): static permittivity 10.6 (in the basal plane)."], "ground_state": {"method": "r²SCAN+rVV10", "program": "dft", "energy_above_hull_meV_per_atom": 0, "magnetic_order": "none"}, "notes_on_the_results": {"notes": ["The least direct gap is only 1.45 eV in r²SCAN, whose gaps are usually too narrow, so the electronic permittivity and the figures that follow from it may be too large. In our tests r²SCAN's ε∞ was 7% above measurement in GaAs, but 29% in Cu₂O, whose band edge has d states.", "Of the 2.09 that the ions add to the mean permittivity, 1.71 comes from the vibration at 213 cm⁻¹ (kinetic energy 53% Ga and 47% Se) and 0.24 from that at 214 cm⁻¹ (53% Ga and 47% Se). The polar vibrations' mean frequency, weighted by what each adds and taken over inverse squares, is 214 cm⁻¹. That leaves out those under 213 cm⁻¹, which together add only 0.01.", "The lowest optical vibration's kinetic energy is 53% Se and 47% Ga, and the highest one's 85% Ga and 15% Se.", "The lowest frequency is too near zero to tell whether the crystal would distort, since for such a vibration a real one under 20 cm⁻¹ can't be told from an imaginary one."]}, "run_times": {"this_property": ["r²SCAN+rVV10 finite-difference Γ-point phonons with their ground state (16 atoms, 64 k-points): 11 min on 16 vCPUs (Intel Xeon).", "r²SCAN DFPT permittivity and Born charges with their ground state (16 atoms, 64 k-points, 512-point k-mesh for the field's response in a reduced basis): 3.5 min on 16 vCPUs (AMD EPYC).", "Together these used 3.8 vCPU-hours."]}}